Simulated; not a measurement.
{"formula": "AgSnSbSe3", "space_group": "P2_1/m", "property": "Mössbauer parameters", "of": {"nucleus": "119Sn"}, "method": {"name": "r²SCAN+rVV10", "program": "dft", "known_error": "In our tests its isomer shifts missed 27 measured ones by 0.12 mm/s on average, and its splittings were typically a quarter off, and too large for tin(II)."}, "notes": ["The parameters are for atoms at rest. Velocities are for the γ ray of 23.87 keV. The splitting has the sign of eQVzz, for the excited level's tabulated quadrupole moment Q of −132 mb (Stone, IAEA, INDC(NDS)-0833, 2021).", "The isomer shift is against CaSnO₃ or SnO₂, from the density at the nucleus by a straight line that is fitted to the measured shifts of 27 sites. How well it ranks similar crystals hasn't been tested.", "Spin–orbit coupling is left out, which can move the gradients at and beside Sn and Sb. In our tests it moved some heavy elements' by next to nothing, and Bi's in Bi₂Se₃ by over half.", "The remaining notes are on the crystal's structure and ground state.", "r²SCAN+rVV10 puts Cu's and Ag's filled d levels too high, so such a compound's gap is typically 0.6 to 1.1 eV too narrow, and can close."], "structure": {"cell": {"a": 8.505, "b": 4.016, "c": 9.248, "beta": 100.44}, "sites": [["Ag", "2e", 0.0747, 0.25, 0.0951], ["Sn", "2e", 0.2102, 0.25, 0.7746], ["Sb", "2e", 0.6836, 0.25, 0.6278], ["Se", "2e", 0.1001, 0.25, 0.3839], ["Se", "2e", 0.5785, 0.25, 0.3384], ["Se", "2e", 0.74, 0.25, -0.0028]], "relaxed_in": "r²SCAN+rVV10", "starting_structure": "a calculated one from the Alexandria database"}, "values": {"sites": {"Sn": {"isomer_shift_mm_per_s": 3.65, "quadrupole_splitting_mm_per_s": -0.67, "Vzz_1e21_V_per_m2": 8.06, "asymmetry": 0.03, "Vzz_axis": "along a"}}}, "ground_state": {"method": "r²SCAN+rVV10", "program": "dft", "energy_above_hull_meV_per_atom": 73, "magnetic_order": "none"}, "notes_on_the_results": {"notes": ["By Löwdin's projections, Sn's valence shell holds 1.89 s and 1.75 p electrons, of which the p orbital along the axis of Vzz holds 0.56 electrons, and the two across it 0.60 each on average. These counts move charge from anions to cations, so they compare only between sites with like neighbours, and to about 0.03 electron. In our tests an imbalance of under 0.2 electron followed the gradient poorly. In a few test crystals an s electron was worth about +3.6 mm/s of shift, and a p electron −0.4."]}, "run_times": {"this_property": ["r²SCAN+rVV10 single point with electric field gradients (12 atoms, 120 k-points): 13 s on 16 vCPUs (AMD EPYC).", "r²SCAN+rVV10 single point (12 atoms, 120 k-points): 20 s on 16 vCPUs (AMD EPYC).", "Together these used 8.8 vCPU-minutes."]}}